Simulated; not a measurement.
{"series": "Loss of OMe from MCl(OMe)3 as a radical, in the gas", "what_changes": "the central atom, M", "about": "These values are gathered from the members' own records, and the series may have further members that aren't given here. A pair of members is compared in the methods that have both. The methods disagree on it if two put it in opposite orders, each by more than any stated margin, and it's otherwise too close to tell if one is within that margin. Signs are counted likewise. A percentage is null where the mean size is within the margin. Agreement between methods doesn't show that they're right.", "quantities": [{"quantity": "the reaction's enthalpy at 298 K, in kJ/mol", "methods_and_checks": [{"for": ["TiCl(OMe)3", "ZrCl(OMe)3", "HfCl(OMe)3"], "about": "Single points, in Gaussian bases, on PBE0-D3(BJ) structures, with shared vibrational and spin–orbit terms. CCSD(T) is in a triple-zeta basis, with MP2's correction to quadruple zeta. A member may never have been made. The check that follows covers only the members that are marked as within it. On 30 measured transition metals' bond enthalpies (nearly all to F, Cl or methyl, and none of them to Zr or Hf), ωB97M-V is off by a mean of 18 kJ/mol (4.8%), and passes the marks that were set beforehand."}, {"for": ["SiCl(OMe)3"], "about": "Single points, in Gaussian bases, on PBE0-D3(BJ) structures, with shared vibrational and spin–orbit terms. CCSD(T) is in a triple-zeta basis, with MP2's correction to quadruple zeta. A member may never have been made. The check that follows covers only the members that are marked as within it. On 36 measured main-group bond enthalpies (nearly all to H, halogens or alkyls, and none of them to Ga or In), ωB97M-V is off by a mean of 10 kJ/mol (3.1%), and passes the marks that were set beforehand."}], "members": [{"member": "TiCl(OMe)3", "note": "ωB97M-V's reaction energy is 31 kJ/mol below CCSD(T)'s 415 (both electronic), so the main value is unsure.", "ωB97M-V": 369.7, "PBE0-D3(BJ)": 371.7, "r²SCAN-D4": 395.9, "ωB97M(2)": 394.4, "CCSD(T)": 400.7}, {"member": "ZrCl(OMe)3", "ωB97M-V": 469.6, "PBE0-D3(BJ)": 454.1, "r²SCAN-D4": 451.1, "ωB97M(2)": 474.5, "CCSD(T)": 478.8}, {"member": "HfCl(OMe)3", "ωB97M-V": 490.7, "PBE0-D3(BJ)": 472.0, "r²SCAN-D4": 469.7, "ωB97M(2)": 495.1, "CCSD(T)": 505.9}, {"member": "SiCl(OMe)3", "ωB97M-V": 511.7, "PBE0-D3(BJ)": 478.9, "r²SCAN-D4": 473.3, "ωB97M(2)": 513.9, "CCSD(T)": 518.6}], "agreement": {"margin": 4.0, "all methods": {"on_each_member's_sign": {"agree": 4, "disagree": 0}, "on_each_pair's_order": {"agree": 5, "disagree": 0, "too_close_to_tell": 1}}, "PBE0-D3(BJ) against ωB97M-V": {"on_each_member's_sign": {"agree": 4, "disagree": 0}, "on_each_pair's_order": {"agree": 6, "disagree": 0}, "mean_difference": -16.2, "mean_absolute_difference_as_percent_of_the_mean_size": 3.7, "mean_absolute_difference_in_changes_between_members_as_percent_of_their_mean_size": 24.1}, "r²SCAN-D4 against ωB97M-V": {"on_each_member's_sign": {"agree": 4, "disagree": 0}, "on_each_pair's_order": {"agree": 5, "disagree": 0, "too_close_to_tell": 1}, "mean_difference": -12.9, "mean_absolute_difference_as_percent_of_the_mean_size": 5.7, "mean_absolute_difference_in_changes_between_members_as_percent_of_their_mean_size": 43.9}, "ωB97M(2) against ωB97M-V": {"on_each_member's_sign": {"agree": 4, "disagree": 0}, "on_each_pair's_order": {"agree": 6, "disagree": 0}, "mean_difference": 9.05, "mean_absolute_difference_as_percent_of_the_mean_size": 2.0, "mean_absolute_difference_in_changes_between_members_as_percent_of_their_mean_size": 15.2}, "CCSD(T) against ωB97M-V": {"on_each_member's_sign": {"agree": 4, "disagree": 0}, "on_each_pair's_order": {"agree": 6, "disagree": 0}, "mean_difference": 15.6, "mean_absolute_difference_as_percent_of_the_mean_size": 3.4, "mean_absolute_difference_in_changes_between_members_as_percent_of_their_mean_size": 17.5}}}, {"quantity": "the length of the bond that breaks, in Å", "methods_and_checks": ["Relaxed in PBE0-D3(BJ), in the DFT code. On 33 measured gas-phase bond lengths, PBE0-D3(BJ) is off by a mean of 0.009 Å (0.5%), and passes the marks that were set beforehand."], "members": [{"member": "TiCl(OMe)3", "PBE0-D3(BJ)": 1.768}, {"member": "ZrCl(OMe)3", "PBE0-D3(BJ)": 1.906}, {"member": "HfCl(OMe)3", "PBE0-D3(BJ)": 1.898}, {"member": "SiCl(OMe)3", "PBE0-D3(BJ)": 1.613}]}]}